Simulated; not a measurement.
{"formula": "C6H18N2O6S2Zn", "space_group": "C2/c", "property": "spin–orbit splittings at the band edges", "method": {"name": "r²SCAN with spin–orbit coupling", "program": "dft", "known_error": "In our tests on 11 semiconductors with no atom heavier than tellurium, r²SCAN's split-off energies were typically 5% under the measured ones (in Carrier and Wei, arXiv:cond-mat/0403409), while its gaps are usually too narrow, and its spin splittings have had only one test against measurement (Sakano et al., arXiv:1205.3005)."}, "notes": ["The bands, and so the gap, were made self-consistent with spin–orbit coupling, with no atom moved.", "The crystal has an inversion, which with time reversal keeps every level twofold, so no band's spins are split.", "Coordinates of k are in the reciprocal axes of the conventional cell.", "The remaining notes are on the crystal's structure and ground state.", "The gap in r²SCAN+rVV10 is typically 20 to 30% too narrow, by our tests."], "values": {"r²SCAN_gap_without_the_coupling_eV": 5.24, "r²SCAN_gap_with_the_coupling_eV": 5.24, "valence_top_at": "near k = (0.06, 0.39, 0)", "conduction_bottom_at": "Γ", "valence_spin_splitting_meV": 0, "valence_spin_splitting_coefficient_α_eV_Å": 0, "conduction_spin_splitting_meV": 0, "conduction_spin_splitting_coefficient_α_eV_Å": 0}, "structure": {"cell": {"a": 20.112, "b": 8.481, "c": 8.037, "beta": 107.83}, "sites": [["N", "8f", 0.0903, 0.1403, 0.0031], ["H", "8f", 0.0474, 0.1986, 0.019], ["H", "8f", 0.0856, 0.1418, 0.8703], ["H", "8f", 0.0901, 0.0247, 0.0461], ["H", "8f", 0.1319, 0.1773, 0.3422], ["H", "8f", 0.1459, 0.3487, 0.0888], ["H", "8f", 0.1959, 0.0516, 0.3071], ["H", "8f", 0.1961, 0.1925, 0.0444], ["H", "8f", 0.2113, 0.3985, 0.413], ["H", "8f", 0.2245, 0.2027, 0.6532], ["Zn", "4e", 0, 0.4728, 0.25], ["C", "8f", 0.1557, 0.2222, 0.1043], ["C", "8f", 0.1776, 0.174, 0.2951], ["C", "8f", 0.2341, 0.2818, 0.4077], ["O", "8f", 0.0182, 0.3339, 0.4545], ["O", "8f", 0.0849, 0.4206, 0.75], ["O", "8f", 0.0898, 0.1497, 0.6601], ["S", "8f", 0.0908, 0.3181, 0.5968]], "relaxed_in": "r²SCAN+rVV10", "starting_structure": "a measured one from the Crystallography Open Database"}, "ground_state": {"method": "r²SCAN+rVV10", "program": "dft", "energy_above_hull_meV_per_atom": 134, "magnetic_order": "none"}, "notes_on_the_results": {"notes": ["Without the coupling, neither edge is a threefold level that lies clear of the other bands, so no split-off energy is given.", "The remaining notes are on the crystal's structure and ground state.", "Its volume ends 5% smaller than in the measured structure from which it began. The calculation leaves out thermal and zero-point expansion."]}, "run_times": {"this_property": ["r²SCAN single point, 2 runs (70 atoms): 8 s (16 k-points) and 18 s (60 k-points) on 16 vCPUs (AMD EPYC).", "r²SCAN single point with band energies, 2 runs (70 atoms, 16 k-points): 12 s (bands at 15 k-points) and 29 s (bands at 55 k-points) on 16 vCPUs (AMD EPYC).", "r²SCAN+SOC single point with band energies (70 atoms, 16 k-points, with a search for the band edges over many further k-points): 51 s on 16 vCPUs (AMD EPYC).", "Together these used 31 vCPU-minutes."]}}